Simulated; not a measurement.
{"formula": "CuSe", "space_group": "P6_3/mmc", "property": "Raman spectrum", "method": {"name": "harmonic modes at Γ, from force constants by perturbation theory in r²SCAN", "program": "The DFT code, with our own scripts for the modes and their symmetries", "known_error": "In our tests on 8 metals, half of 23 measured Raman lines were met within 2.1%, but three were 13 to 15% off; none of those crystals had an imaginary mode at Γ."}, "notes": ["Only a few kinds of bond are examined in naming a mode's motion, so it may also stretch others.", "The lines' areas aren't calculated.", "A negative frequency is an imaginary one.", "The k-points can move a metal's low modes far: in our tests a denser mesh raised one by half in one metal, and made a large imaginary one real in another."], "caution": "Some of these results are doubtful; see the notes after them.", "structure": {"cell": {"a": 3.985, "c": 17.351}, "sites": [["Cu", "2c", "1/3", "2/3", 0.25], ["Cu", "4f", "1/3", "2/3", 0.6077], ["Se", "2d", "1/3", "2/3", 0.75], ["Se", "4e", 0, 0, 0.0693]], "relaxed_in": "r²SCAN", "starting_structure": "a calculated one from the Materials Project"}, "values": {"lines_allowed_by_symmetry": 8, "strongest_line_cm-1": null, "strongest_line_percent_of_area": null, "strongest_line_efficiency_1e-9_per_cm_per_sr": null, "total_efficiency_1e-9_per_cm_per_sr": null, "lines": [{"frequency_cm-1": -19, "symmetry": "E2g", "kinetic_energy_and_motion": "Se 53%, Cu 47%"}, {"frequency_cm-1": 43, "symmetry": "E1g", "kinetic_energy_and_motion": "Cu 52%, Se 48%"}, {"frequency_cm-1": 43, "symmetry": "E2g", "kinetic_energy_and_motion": "Cu 51%, Se 49%"}, {"frequency_cm-1": 133, "symmetry": "A1g", "kinetic_energy_and_motion": "Cu 100%"}, {"frequency_cm-1": 194, "symmetry": "E2g", "kinetic_energy_and_motion": "Se 52%, Cu 48%; stretches Cu–Se"}, {"frequency_cm-1": 195, "symmetry": "E1g", "kinetic_energy_and_motion": "Se 52%, Cu 48%; stretches Cu–Se"}, {"frequency_cm-1": 245, "symmetry": "A1g", "kinetic_energy_and_motion": "Se 100%; stretches Se–Se"}, {"frequency_cm-1": 263, "symmetry": "E2g", "kinetic_energy_and_motion": "Cu 54%, Se 46%; stretches Cu–Se"}], "optical_modes_by_where_symmetry_allows_them": {"Raman": "2A1g + 2E1g + 4E2g", "infrared": "3A2u + 3E1u", "neither Raman nor infrared": "4B1g + 2B2u + 2E2u"}}, "ground_state": {"method": "r²SCAN", "program": "dft", "energy_above_hull_meV_per_atom": 22, "magnetic_order": "none"}, "notes_on_the_results": {"notes": ["In r²SCAN the crystal has no gap, so any laser would be in resonance.", "An imaginary frequency means that in r²SCAN the crystal would distort along that vibration. Moving the atoms along the vibration at 41i cm⁻¹ would lower the space group to P6_3mc.", "An imaginary mode, A2u at 41i cm⁻¹, isn't Raman-active, and so isn't among the lines.", "Its harmonic spectrum, by frozen waves, has a mode of 42i cm⁻¹ at Γ, so the crystal may distort at 0 K, and all of this is for the undistorted structure.", "The remaining notes are on the crystal's structure and ground state.", "The crystal lies 22 meV per atom above another structure of this formula, one from our own calculations in space group P-3m1."]}, "run_times": {"this_property": ["r²SCAN DFPT Γ-point phonons with their ground state (12 atoms, 441 k-points): 28 min on 16 vCPUs (Intel Xeon)."]}}